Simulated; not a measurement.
{"formula": "BaAg2RuF8", "space_group": "P2/m", "property": "electronic permittivity and Born charges", "method": {"name": "HSE06 perturbation theory, with the ions held, on the structure from r²SCAN, in its magnetic order", "program": "dft", "known_error": "In our tests of HSE06 on 15 magnetic insulators, beside four in which it gave no value or didn't finish, the electronic permittivity was typically 6% from the measured one, and no crystal's mean error was much over 10%, except in two compounds of Eu, whose values were 20 and 51% too high, but no tested crystal had a moment on a 4d or 5d metal."}, "notes": ["The indices and the reflectance, at normal incidence, hold well below the gap and above the vibrations, and the polarisability is by Clausius and Mossotti's relation. A single permittivity is a mean over directions, and the single index and the reflectance follow from the mean electronic permittivity. The principal indices are listed lowest first, and the birefringence is their spread.", "Tensors have x along a and y in the plane of a and b, and a Born tensor is that of the atom at its site's listed position, with a row for each direction of the field. An element's sites are numbered in the structure's order.", "The structure's stability wasn't tested in HSE06.", "The remaining notes are on the crystal's structure and ground state.", "r²SCAN can choose the wrong magnetic order, or give one to a crystal that really has none."], "caution": "Some of these results are doubtful; see the notes after them.", "values": {"electronic_permittivity": 2.72, "refractive_index": 1.65, "principal_refractive_indices": [1.616, 1.649, 1.681], "birefringence": 0.064, "reflectance_below_the_gap": 0.06, "electronic_polarisability_Å3_per_formula_unit": 16.4, "electronic_permittivity_tensor": [[2.67, 0, 0.09], [0, 2.72, 0], [0.09, 0, 2.77]], "born_charges_e": [{"site": "Ag", "mean": 1.37, "tensor": [[1.08, 0, -0.14], [0, 1.54, 0], [-0.23, 0, 1.48]]}, {"site": "Ba", "mean": 2.71, "tensor": [[2.99, 0, 0.07], [0, 2.97, 0], [0.09, 0, 2.17]]}, {"site": "Ru", "mean": 3.97, "tensor": [[3.97, 0, 0.61], [0, 3.92, 0], [0.93, 0, 4.02]]}, {"site": "F1", "mean": -1.32, "tensor": [[-1.34, 0, 0.01], [0, -1.41, 0], [0.05, 0, -1.21]]}, {"site": "F2", "mean": -1.13, "tensor": [[-1.51, 0, -0.87], [0, -0.6, 0], [-0.82, 0, -1.28]]}, {"site": "F3", "mean": -1.13, "tensor": [[-0.85, -0.35, 0.33], [-0.26, -1.49, 0.46], [0.24, 0.57, -1.05]]}]}, "structure": {"cell": {"a": 4.468, "b": 7.69, "c": 5.519, "beta": 95.63}, "sites": [["Ag", "2i", 0, 0.253, 0], ["Ba", "1g", 0.5, 0, 0.5], ["Ru", "1h", 0.5, 0.5, 0.5], ["F", "2m", 0.0216, 0, 0.7555], ["F", "2n", 0.1402, 0.5, 0.2875], ["F", "4o", 0.3828, 0.3112, 0.7094]], "relaxed_in": "r²SCAN", "starting_structure": "a calculated one from the Alexandria database"}, "ground_state": {"method": "r²SCAN", "program": "dft", "energy_above_hull_meV_per_atom": 63, "magnetic_order": "antiferromagnetic", "kind_of_order_is_decided_in_this_method": false}, "notes_on_the_results": {"notes": ["Where the gap without exact exchange is narrow or closed, as it is here, HSE06's electronic permittivity can be far off.", "The remaining notes are on the crystal's structure and ground state.", "The magnetic order is undecided, since the lowest states are too close to rank with confidence.", "The gap depends on the order: in r²SCAN and on the same k-points, another state, with a net moment of 2.0 μB per formula unit, has a gap that is 0.18 eV narrower.", "Without a U, the gap in r²SCAN of a compound with moments on an open d shell can be several times too narrow.", "The ground state leaves out spin–orbit coupling, which is strong on Ru, and can change or remove the moments, and with them the order and any gap."]}, "run_times": {"this_property": ["HSE06 single point (24 atoms, 24 k-points, spin-polarised): 56 s on 16 vCPUs (AMD EPYC).", "HSE06 DFPT permittivity and Born charges with their ground state (24 atoms, 24 k-points, further k-points of its own for the field's response, spin-polarised): 12 min on 32 vCPUs (AMD EPYC).", "Together these used 6.9 vCPU-hours."]}}